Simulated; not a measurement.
{"formula": "Eu3RuO7", "space_group": "Cmcm", "property": "a calculation that gave no result", "of": {"calculation": "magnetocrystalline anisotropy", "settings": {"functional": "r2SCAN", "self-consistent": true}}, "method": {"name": "magnetocrystalline anisotropy, for the crystal as relaxed in r²SCAN", "program": "dft"}, "notes": ["The remaining notes are on the crystal's structure and ground state.", "r²SCAN puts Eu's filled 4f levels too high, which narrows the gap of a compound of divalent Eu or closes it, and its volume can be 5% too small. It also binds trivalent Eu too weakly, by about 0.6 eV for each Eu atom beyond its usual error, in our test against measurement.", "Beside the open 4f shell of trivalent Ce, Eu or Yb, the gap in r²SCAN usually opens at the 4f levels, and was 4 to 8 times too narrow in our tests on five oxides.", "r²SCAN can choose the wrong magnetic order, or give one to a crystal that really has none."], "caution": "The crystal's structure or ground state is in some doubt; see the notes after the results.", "structure": {"cell": {"a": 10.734, "b": 7.251, "c": 7.468}, "sites": [["Eu", "4a", 0, 0, 0], ["Eu", "8g", 0.2261, 0.3017, 0.25], ["Ru", "4b", 0, 0.5, 0], ["O", "4c", 0, 0.4172, 0.25], ["O", "8g", 0.1309, 0.0279, 0.25], ["O", "16h", 0.1263, 0.3118, 0.539]], "relaxed_in": "r²SCAN", "starting_structure": "a measured one from the Crystallography Open Database"}, "ground_state": {"method": "r²SCAN", "program": "dft", "energy_above_hull_meV_per_atom": 0, "magnetic_order": "antiferromagnetic"}, "notes_on_the_results": {"notes": ["The anisotropy is not settled, since the spins' response to spin–orbit coupling comes out unstable. An unstable response may be the method's fault, or the calculated collinear order may be no minimum.", "The remaining notes are on the crystal's structure and ground state.", "Its Eu has a moment of about 6 μB, which marks it as trivalent, or nearly so. The real trivalent ion has no moment in its ground state, since its orbital moment, which is left out here, cancels its spin. r²SCAN also puts its one empty majority-spin 4f level at or just above the Fermi level, which closes any real gap or makes it far too narrow.", "The ground state leaves out spin–orbit coupling, which is strong on Ru, and can change or remove the moments, and with them the order and any gap."]}, "run_times": {"this_calculation": ["r²SCAN single point with force-theorem magnetic anisotropy, stopped by an error, 3 runs (44 atoms, 36 k-points, spin-polarised): 3.0 to 22 min each on 16 vCPUs (AMD EPYC), summing to 28 min."]}}